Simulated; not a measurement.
{"formula": "Cs3Sb2Cl9", "space_group": "P-3m1", "property": "relaxed structure and formation energy", "method": {"name": "r²SCAN+rVV10", "program": "dft", "known_error": "On compounds with a large volume per atom in our tests, it missed measured formation enthalpies by 0.06 eV per atom and volumes by 1.7% on average. Its competing phases and elements may have used any of our builds. Put on one zero, their energies agreed within 0.13 meV per atom in nine of ten, but about one magnetic run in fifty ended in another state."}, "notes": ["The values with spin–orbit coupling rest on a further run, with no atom moved. All the others leave it out.", "The hull is built from a list of measured and predicted phases of these elements, in the same method. Most of those were relaxed by a learned potential and then loosely by DFT, which in a few left the potential's cell as it was.", "A label such as Cs1 counts that element's sites, in the structure's order.", "The formation energy is relative to bcc Cs, rhombohedral Sb and Cl₂ molecules.", "The gap of a halide in r²SCAN+rVV10 is typically 25 to 35% too narrow, by our tests.", "With spin–orbit coupling a gap in r²SCAN+rVV10 is usually too narrow, so it needn't be nearer the real one than the gap without."], "caution": "Some of these results are doubtful; see the notes after them.", "values": {"formation_energy_eV_per_atom": -1.716, "energy_above_hull_meV_per_atom": 0, "cohesive_energy_eV_per_atom": 3.13, "band_gap_eV": 2.44, "gap_is_direct": false, "least_direct_gap_eV": 2.53, "density_g_per_cm3": 3.55, "volume_Å3_per_atom": 32.1, "magnetic_order": "none", "formation_energy_with_spin_orbit_eV_per_atom": -1.711, "band_gap_with_spin_orbit_eV": 2.18, "least_direct_gap_with_spin_orbit_eV": 2.34, "dimensions_of_bonding": 3, "is_polar": false, "nearest_neighbours_Å": {"Sb–Cl": 2.51, "Cs–Cl": 3.7}, "neighbours": {"Cs1": "12 Cl (6 at 3.75 and 6 at 3.84 Å) [CsCl₁₂ cuboctahedron]", "Cs2": "12 Cl (3 at 3.70 and 9 at 3.75 Å) [CsCl₁₂ cuboctahedron]", "Sb": "6 Cl (3 at 2.51 and 3 at 2.79 Å)", "Cl1": "2 Sb at 2.79 Å (180° apart) and 4 Cs at 3.75 Å", "Cl2": "1 Sb at 2.51 Å and 4 Cs (1 at 3.70, 2 at 3.75 and 1 at 3.84 Å)"}, "lowest_mixture_of_other_formulas": [{"formula": "Cs11Sb6Cl29", "space_group": "C2/m", "share_of_atoms": 0.657, "formation_energy_eV_per_atom": -1.765, "structure_is_by_analogy": true}, {"formula": "CsSbCl4", "space_group": "C2/m", "share_of_atoms": 0.343, "formation_energy_eV_per_atom": -1.571, "structure_is_from": "Alexandria"}], "energy_above_that_mixture_meV_per_atom": -17}, "measured": ["The calculation began from the structure of COD 8104220 (Zeitschrift für Kristallographie 134, 142, 1971).", "Measured: optical gap 2.86 eV (295 K, UV-vis absorption).", "Measured on Cs3Sb2Cl9 (orthorhombic beta phase, Pnma): optical gap 2.98 eV (UV-vis diffuse reflectance).", "Measured: optical gap 3.09 eV (powder).", "Measured on Cs3Sb2Cl9 (orthorhombic beta phase, Pnma): optical gap 2.86 eV (UV-vis absorption).", "Measured on Cs3Sb2Cl9 (P321): volume 33.68 Å³/atom (diffraction)."], "structure": {"cell": {"a": 7.497, "c": 9.232}, "sites": [["Cs", "1a", 0, 0, 0], ["Cs", "2d", "1/3", "2/3", 0.3311], ["Sb", "2d", "1/3", "2/3", 0.8094], ["Cl", "3e", 0.5, 0, 0], ["Cl", "6i", 0.1714, 0.8286, 0.6611]], "relaxed_in": "r²SCAN+rVV10", "before_relaxation": {"source": "a measured one from the Crystallography Open Database", "space_group": "P321", "cell": {"a": 7.633, "c": 9.345}, "sites": [["Cs", "1a", 0, 0, 0], ["Cs", "2d", "1/3", "2/3", 0.3241], ["Sb", "2d", "1/3", "2/3", 0.8139], ["Cl", "3e", 0.4706, 0, 0], ["Cl", "6g", 0.1517, 0.7947, 0.6781]]}}, "notes_on_the_results": {"notes": ["DFT reaches this structure both by itself and after a learned potential has taken the relaxation's first steps. No distortion of lower symmetry was looked for, except any that an order of spins or orbitals brings, so the crystal may be unstable against one.", "The crystal's relaxation began in space group P321 with 14 atoms in the primitive cell, and ended within 0.03 Å of the higher symmetry of space group P-3m1.", "Through its 6 Cl, Sb shares corners with 3 Sb (Sb–Cl–Sb 180°). That count leaves out Cs.", "Another structure of this formula, one from the Materials Project in space group Pnma, lies 1 meV per atom below the crystal, which counts as a tie, and has nearly the same volume.", "The relaxed crystal is itself among the listed phases, one from the Materials Project, and the Materials Project or the COD lists a sample in that entry's space group, which needn't be the relaxed crystal's.", "No moments survive from a start with parallel spins.", "The band gap is indirect, from Γ to a point near k = (0, 0.17, 0.42). The least direct gap lies at Γ. Here k is in the reciprocal axes of the conventional cell."]}, "run_times": {"relaxation_and_ground_state": ["r²SCAN+rVV10 single point, 3 runs (14 atoms, 18 k-points): from 11 s to 35 s (spin-polarised) on 4 vCPUs (AMD EPYC), summing to 67 s.", "r²SCAN+rVV10 relaxation, 2 runs (14 atoms, 18 k-points): 27 s (7 steps) and 53 s (9 steps) on 4 vCPUs (AMD EPYC).", "r²SCAN+rVV10 relaxation (14 atoms, 100 k-points, 2 steps): 11 s on 16 vCPUs (AMD EPYC).", "r²SCAN+rVV10 single point with band energies (14 atoms, 18 k-points, bands at 24 k-points): 12 s on 16 vCPUs (AMD EPYC).", "r²SCAN+rVV10 single point with band energies (14 atoms, 18 k-points, bands at 14 k-points): 17 s on 4 vCPUs (AMD EPYC).", "r²SCAN+rVV10+SOC single point with band energies, 2 runs (14 atoms, 18 k-points): 17 s (bands at 10 k-points) and 19 s (with a search for the band edges over many further k-points) on 16 vCPUs (AMD EPYC).", "Together these used 27 vCPU-minutes."]}}